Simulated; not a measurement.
{"conductor": "Al3Sc (L12)", "boundary": "Σ5 (210)[001] symmetric tilt boundary", "disorientation_deg": 36.9, "guest": "Cu in place of Sc", "series": ["The resistance that guests add to the Σ5 (210)[001] symmetric tilt boundary of Al3Sc (L12)", "The resistance that Cu adds to conductors' grain boundaries"], "method": "Landauer transmission at zero bias between two semi-infinite perfect crystals, from plane-wave PAW DFT in our DFT code, in r²SCAN, PBEsol and LAK (the meta-GGA of Lebeda, Aschebrock and Kümmel), all on one structure. The junction's potential comes from a slab of 106 atoms, with about 15 Å or more of each crystal, k-points that span 38 Å or more, a Gaussian smearing of 0.1 eV and no search for lower electronic states. Each crystal's potential comes from a bulk run of its own. The plane waves fade out smoothly around 450 eV in r²SCAN, 360 eV in PBEsol and 570 eV in LAK. The conductance per area, G, is averaged over the electrons' energies at 300 K, with the atoms at rest, and is summed over 918 inequivalent k-points in r²SCAN, which the program refined. With G₁ and G₂ the perfect crystals' ballistic conductances, the specific resistance is 1/G − (1/G₁ + 1/G₂)/2, a formula that takes the arriving electrons' directions to be randomised. 1 fΩ m² is 10⁻¹⁵ Ω m². Those sizes and methods are of the cell with 2.68 guests per nm². The clean boundary has the same cutoffs, in its own repeat.", "structure_found_by": "The clean boundary is flat, ordered and at 0 K. 1,721 trials on interatomic potentials, ranked by the learned potential PET-MAD, proposed its forms, at the crystal's own composition. r²SCAN relaxed the best in a periodic bicrystal, whose boundaries are about 13 Å apart, and this is the lowest that ended soundly, or the simplest that ties with it. It was then set between two perfect crystals at r²SCAN's lattice, which were held at the offset of that bicrystal's grains, and r²SCAN relaxed the 20 Å between them again, in a slab with about 7 Å or more of each. At 0.89 guests per nm², a learned potential proposed the guest's sites, r²SCAN relaxed 4 of them, and the lowest sound one was taken. Each denser cell starts from that site in a smaller repeat, with no new search, so it needn't be the lowest form at its coverage, and whether it would form wasn't calculated. Every cell was relaxed as a bicrystal with guests at one of its two boundaries, whose grains could part and slide, and then between perfect crystals as the clean one was. The guests are an ordered array, and not a random one. The dilute guest had no moment over 0.1 μB, so no cell has spin.", "tests": "On 15 ordered grain boundaries in 11 conductors, 25 Å of each crystal in the slab changed the resistance by at most 0.5%. Relaxing a region about 10 Å thicker around each of those boundaries changed its resistance by at most 2%. As a second code, SIESTA with TBtrans repeated 200 of our smaller ordered boundaries in PBEsol, on the same structures and by the same formula. Of those, 95 had a guest, and 183 were drawn at random. It gave no result on 2 more. Our DFT code's whole resistance differed from SIESTA's by a median 1.3%, and by at most 20%. In seven null tests, in which the guest was the host's own atom in a shaken supercell, the resistance came within 1.5% of the clean boundary's, and our margin for a real change is twice that. Without the refined run, what the guests add in the main method moved by a median 0.2% of the clean boundary's resistance, and by at most 3%, in 51 cells of 19 cases. A null test at copper's coherent twin was then 3.6% off, so without that run the margin is 7% at a boundary that reflects under a tenth.", "lab_check": "We found no usable measurement of what a known amount of an impurity adds to a boundary's resistance. On elemental metals' clean boundaries this method missed its lab check, as in earlier studies, since real polycrystals resisted up to several times as much.", "the_dilute_site": {"about": "In r²SCAN, PBEsol and RPBE, on r²SCAN's structures, scaled to each method's lattice, at a fixed length and at 0 K. A negative energy favours the boundary over the guest's lowest such site in the bulk. In 20 tests, twice the area moved such an energy by about 0.04 eV on average (3 to 6% of the mean size), and by 0.2 eV at most. The lab check above isn't of these energies.", "sort": "in place of Sc", "distance_from_the_boundary's_plane_A": 1.02, "segregation_energy_eV": {"r²SCAN": -1.24, "PBEsol": -1.12, "RPBE": -1.01}}, "by_coverage": [{"guests_per_nm2": 0.89, "guests'_spacing_along_their_rows_and_between_those_A": [9.1, 12.3], "doubts": ["Some of these results are doubtful; see the notes after them."], "results": {"r²SCAN": {"specific_resistance_fOhm_m2": 1.72, "conductance_per_fOhm_m2": 0.2893, "perfect_crystal's_ballistic_conductance_per_fOhm_m2": 0.576, "percent_of_channels_reflected": 49.8, "program's_estimate_of_the_k_sum's_error_in_the_conductance_percent": 0.9}, "PBEsol": {"specific_resistance_fOhm_m2": 1.67, "conductance_per_fOhm_m2": 0.2944, "perfect_crystal's_ballistic_conductance_per_fOhm_m2": 0.579, "percent_of_channels_reflected": 49.1, "program's_estimate_of_the_k_sum's_error_in_the_conductance_percent": 1.0}, "LAK": {"specific_resistance_fOhm_m2": 1.74, "conductance_per_fOhm_m2": 0.2871, "perfect_crystal's_ballistic_conductance_per_fOhm_m2": 0.574, "percent_of_channels_reflected": 50.0, "program's_estimate_of_the_k_sum's_error_in_the_conductance_percent": 0.9}}, "clean_boundary's_specific_resistance_fOhm_m2": {"r²SCAN": 1.54, "PBEsol": 1.48, "LAK": 1.56}, "added_resistance_fOhm_m2": {"r²SCAN": 0.18, "PBEsol": 0.19, "LAK": 0.18}, "added_as_percent_of_the_clean": {"r²SCAN": 12, "PBEsol": 13, "LAK": 12}, "agreement": "All 3 methods with a value have it raise the resistance, by 12% to 13%.", "in_r²SCAN": {"guest's_neighbours_within_1.25_times_its_shortest_bonds_A": {"Al": [2.5, 2.5, 2.55, 2.55, 2.57, 2.57, 3.02], "Sc": [2.76, 2.77]}, "widening_over_the_clean_boundary_A": -0.02, "grains'_slide_from_the_start_A": 0.01, "largest_change_in_a_distance_under_3.5_A_from_the_start_A": 0.02, "guest's_Bader_charge_e": "left out, as the program doubted its basins"}, "notes_on_the_results": {"doubts": ["In r²SCAN and PBEsol and LAK this cell or the clean one lacks the second, refined self-consistent run, so their difference is less sure."]}}, {"guests_per_nm2": 2.68, "guests'_spacing_along_their_rows_and_between_those_A": [4.1, 9.1], "doubts": ["Some of these results are doubtful; see the notes after them."], "results": {"r²SCAN": {"specific_resistance_fOhm_m2": 2.24, "conductance_per_fOhm_m2": 0.2518, "perfect_crystal's_ballistic_conductance_per_fOhm_m2": 0.576, "percent_of_channels_reflected": 56.3, "program's_estimate_of_the_k_sum's_error_in_the_conductance_percent": 0.8}, "PBEsol": {"specific_resistance_fOhm_m2": 2.22, "conductance_per_fOhm_m2": 0.2535, "perfect_crystal's_ballistic_conductance_per_fOhm_m2": 0.579, "percent_of_channels_reflected": 56.2, "program's_estimate_of_the_k_sum's_error_in_the_conductance_percent": 0.8}, "LAK": {"specific_resistance_fOhm_m2": 2.25, "conductance_per_fOhm_m2": 0.2504, "perfect_crystal's_ballistic_conductance_per_fOhm_m2": 0.574, "percent_of_channels_reflected": 56.4, "program's_estimate_of_the_k_sum's_error_in_the_conductance_percent": 0.8}}, "clean_boundary's_specific_resistance_fOhm_m2": {"r²SCAN": 1.54, "PBEsol": 1.48, "LAK": 1.56}, "added_resistance_fOhm_m2": {"r²SCAN": 0.7, "PBEsol": 0.74, "LAK": 0.69}, "added_as_percent_of_the_clean": {"r²SCAN": 46, "PBEsol": 50, "LAK": 44}, "agreement": "All 3 methods with a value have it raise the resistance, by 44% to 50%.", "in_r²SCAN": {"guest's_neighbours_within_1.25_times_its_shortest_bonds_A": {"Al": [2.52, 2.52, 2.55, 2.55, 2.59, 2.59, 3.11], "Sc": [2.83, 2.89]}, "widening_over_the_clean_boundary_A": -0.1, "grains'_slide_from_the_start_A": 0.13, "largest_change_in_a_distance_under_3.5_A_from_the_start_A": 0.33, "guest's_Bader_charge_e": "left out, as the program doubted its basins"}, "notes_on_the_results": {"doubts": ["In r²SCAN and PBEsol and LAK this cell or the clean one lacks the second, refined self-consistent run, so their difference is less sure."]}}], "the_boundary": {"about": "In r²SCAN, for the clean boundary in the periodic bicrystal. A bond joins unlike atoms within 3.61 Å. An atom is disturbed if its neighbours lie, as a root mean square, over a tenth of the shortest bond from their places in either grain.", "lattice_constants_A": [4.087, 4.087, 4.087], "energy_J_m2": 0.9, "excess_volume_A3_per_A2": 0.41, "repeat's_area_A2": 37.3, "the_boundary's_plane_is": "a glide plane", "disturbed_atoms_per_nm2": 26.8, "net_bonds_missing_per_nm2": 0.0, "shortest_distances_A": {"bicrystal": {"Al–Al": 2.56, "Al–Sc": 2.85, "Sc–Sc": 4.0}, "bulk": {"Al–Al": 2.89, "Al–Sc": 2.89, "Sc–Sc": 4.09}}}, "structure_at_2.68_guests_per_nm2": {"guest's_place_among_the_atoms_between_counted_from_0": 18, "repeat_in_the_plane_A": [[4.0866, 0.0, 0.0], [0.0, 9.1379, 0.0]], "lower_crystal": {"fills_the_heights_below_A": 3.421, "vectors_A": [[4.0866, 0.0, 0.0], [0.0, 9.1379, 0.0], [0.0, -3.6552, 1.8276]], "atoms_A": [["Sc", 0.0, 1.41, 4.791], ["Al", 2.043, -0.417, 5.705], ["Al", 2.043, 2.324, 6.619], ["Al", 0.0, 0.496, 7.533]]}, "atoms_between_A": [["Al", 0.0, 7.807, 3.882], ["Al", 2.043, 3.236, 3.889], ["Al", 2.043, 5.981, 4.794], ["Sc", 0.0, 1.4, 4.81], ["Al", 0.0, 4.153, 5.709], ["Al", 2.043, 8.715, 5.716], ["Al", 2.043, 2.343, 6.61], ["Sc", 0.0, 6.888, 6.611], ["Al", 2.043, 5.093, 7.545], ["Al", 0.0, 0.466, 7.626], ["Sc", 0.0, 3.284, 8.429], ["Al", 2.043, 7.86, 8.514], ["Al", 2.043, 1.398, 9.268], ["Al", 0.0, 6.06, 9.387], ["Al", 2.043, 4.1, 10.293], ["Al", 2.043, 6.735, 10.962], ["Al", 0.0, 2.099, 11.097], ["Al", 2.043, 0.281, 11.639], ["Cu", 0.0, 7.854, 11.927], ["Sc", 0.0, 4.978, 12.252], ["Al", 2.043, 2.797, 12.861], ["Al", 2.043, 7.542, 13.427], ["Sc", 0.0, 0.69, 13.956], ["Al", 2.043, 4.992, 14.347], ["Al", 0.0, 6.757, 15.045], ["Al", 2.043, 2.163, 15.363], ["Al", 2.043, 8.624, 15.962], ["Sc", 0.0, 4.032, 16.078], ["Al", 0.0, 1.274, 16.935], ["Al", 2.043, 5.868, 16.966], ["Sc", 0.0, 7.683, 17.839], ["Al", 2.043, 3.138, 17.919], ["Al", 2.043, 0.377, 18.765], ["Al", 0.0, 4.952, 18.793], ["Al", 2.043, 6.788, 19.695], ["Sc", 0.0, 2.199, 19.702], ["Al", 0.0, 8.604, 20.6], ["Al", 2.043, 4.03, 20.631], ["Al", 2.043, 1.285, 21.525], ["Sc", 0.0, 5.866, 21.528], ["Al", 0.0, 3.116, 22.442], ["Al", 2.043, 7.69, 22.429]], "upper_crystal": {"fills_the_heights_above_A": 22.9, "vectors_A": [[-4.0866, 0.0, 0.0], [0.0, -9.1379, 0.0], [0.0, 3.6552, 1.8276]], "atoms_A": [["Sc", 4.086, 7.686, 17.874], ["Al", 2.043, 9.513, 18.788], ["Al", 2.043, 6.772, 19.702], ["Al", 4.086, 8.6, 20.615]]}}, "run_times": ["r²SCAN relaxation between two leads, in our DFT code (74 atoms): 8 s on one H200.", "r²SCAN relaxation of a bicrystal and its third vector, in our DFT code (168 atoms): 74 s on 32 vCPUs (AMD EPYC).", "r²SCAN relaxation of a bicrystal and its third vector, in our DFT code (168 atoms): 9 s on one H200.", "r²SCAN relaxation between two leads, in our DFT code, 2 runs (74 to 222 atoms): 43 to 155 s each on 32 vCPUs (AMD EPYC, Intel Xeon).", "r²SCAN transmission in our DFT code (318 atoms): 255 s on one H100.", "PBEsol transmission in our DFT code (318 atoms): 177 s on one H100.", "LAK transmission in our DFT code (318 atoms): 309 s on one H100.", "r²SCAN transmission in our DFT code, 2 runs (106 atoms): 856 to 1,818 s each on 32 vCPUs (AMD EPYC, Intel Xeon).", "PBEsol transmission in our DFT code, 2 runs (106 atoms): 292 to 591 s each on 32 vCPUs (AMD EPYC).", "LAK transmission in our DFT code, 2 runs (106 atoms): 768 to 3,102 s each on 32 vCPUs (AMD EPYC, Intel Xeon).", "r²SCAN relaxation of a bicrystal and its third vector, in our DFT code, 2 runs (56 atoms): 24 to 78 s each on 16 vCPUs (AMD EPYC, Intel Xeon)."]}